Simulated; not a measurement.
{"formula": "BaGe2", "space_group": "Pnma", "property": "electric field gradients and quadrupole couplings", "method": {"name": "r²SCAN", "program": "dft", "known_error": "In our tests on 74 crystals, 83 quadrupole couplings of various elements lay typically 10% from the measured ones, and within 25% four times in five, though small ones can be far off."}, "notes": ["The gradients are for atoms at rest. Vzz is the tensor's principal value of largest size. A coupling is the size of eQVzz/h, for the isotope's tabulated quadrupole moment Q (Stone, IAEA, INDC(NDS)-0833, 2021). A site's number counts its element's sites in the structure's order."], "values": {"sites": {"Ba1": {"Vzz_1e21_V_per_m2": 2.59, "asymmetry": 0.45, "Vzz_axis": "at 49° to its shortest bond (to Ge)", "isotope": "137Ba", "quadrupole_coupling_size_MHz": 14.8, "highest_NQR_line_MHz": 7.63}, "Ba2": {"Vzz_1e21_V_per_m2": 3.47, "asymmetry": 0.36, "Vzz_axis": "at 33° to its shortest bond (to Ge)", "isotope": "137Ba", "quadrupole_coupling_size_MHz": 19.8, "highest_NQR_line_MHz": 10.1}, "Ge1": {"Vzz_1e21_V_per_m2": -3.77, "asymmetry": 0.01, "isotope": "73Ge", "quadrupole_coupling_size_MHz": 17.9, "highest_NQR_line_MHz": 2.98}, "Ge2": {"Vzz_1e21_V_per_m2": -2.82, "asymmetry": 0.01, "isotope": "73Ge", "quadrupole_coupling_size_MHz": 13.4, "highest_NQR_line_MHz": 2.23}, "Ge3": {"Vzz_1e21_V_per_m2": -2.25, "asymmetry": 0.18, "isotope": "73Ge", "quadrupole_coupling_size_MHz": 10.7, "highest_NQR_line_MHz": 1.77}}}, "structure": {"cell": {"a": 9.181, "b": 6.844, "c": 11.704}, "sites": [["Ba", "4c", 0.0137, 0.25, 0.1918], ["Ba", "4c", 0.3457, 0.25, 0.9057], ["Ge", "4c", 0.1955, 0.25, 0.4608], ["Ge", "4c", 0.422, 0.25, 0.5908], ["Ge", "8d", 0.1933, 0.0647, 0.6482]], "relaxed_in": "r²SCAN", "starting_structure": "a calculated one from the Materials Project"}, "ground_state": {"method": "r²SCAN", "program": "dft", "energy_above_hull_meV_per_atom": 0, "magnetic_order": "none"}, "notes_on_the_results": {"notes": ["The remaining notes are on the crystal's structure and ground state.", "At its size, the gap in r²SCAN is typically 20 to 40% too narrow, by our tests, and can be under half the real one."]}, "run_times": {"this_property": ["r²SCAN single point with electric field gradients (24 atoms, 48 k-points): 46 s on 4 vCPUs (AMD EPYC)."]}}